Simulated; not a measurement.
{"formula": "KInS2", "space_group": "I4/mcm", "property": "electric field gradients and quadrupole couplings", "method": {"name": "r²SCAN", "program": "dft", "known_error": "In our tests on 74 crystals, 83 quadrupole couplings of various elements lay typically 10% from the measured ones, and within 25% four times in five, though small ones can be far off."}, "notes": ["The gradients are for atoms at rest. Vzz is the tensor's principal value of largest size. A coupling is the size of eQVzz/h, for the isotope's tabulated quadrupole moment Q (Stone, IAEA, INDC(NDS)-0833, 2021).", "Spin–orbit coupling is left out, which can move the gradients at and beside In. In our tests it moved some heavy elements' by next to nothing, and Bi's in Bi₂Se₃ by over half.", "The remaining notes are on the crystal's structure and ground state.", "The gap in r²SCAN is typically 20 to 30% too narrow, by our tests."], "caution": "The crystal's structure or ground state is in some doubt; see the notes after the results.", "structure": {"cell": {"a": 7.809, "c": 6.718}, "sites": [["K", "4a", 0, 0, 0.25], ["In", "4b", 0, 0.5, 0.25], ["S", "8h", 0.1676, 0.6676, 0]], "relaxed_in": "r²SCAN", "starting_structure": "a calculated one from the Materials Cloud three-dimensional crystals database, as copied in the data set Massive Atomic Diversity"}, "values": {"sites": {"K": {"Vzz_1e21_V_per_m2": 1.9, "asymmetry": 0.0, "isotope": "39K", "quadrupole_coupling_size_MHz": 2.76, "highest_NQR_line_MHz": 1.38}, "In": {"Vzz_1e21_V_per_m2": -6.45, "asymmetry": 0.0, "Vzz_axis": "along c", "isotope": "115In", "quadrupole_coupling_size_MHz": 120, "highest_NQR_line_MHz": 20.1}, "S": {"Vzz_1e21_V_per_m2": -9.94, "asymmetry": 0.54, "isotope": "33S", "quadrupole_coupling_size_MHz": 16.7, "highest_NQR_line_MHz": 8.73}}}, "ground_state": {"method": "r²SCAN", "program": "dft", "energy_above_hull_meV_per_atom": 25, "magnetic_order": "none"}, "notes_on_the_results": {"notes": ["By Löwdin's projections, In's p orbital along the axis of Vzz holds 0.51 electrons, and the two across it 0.52 each on average. These counts move charge from anions to cations, so they compare only between sites with like neighbours, and to about 0.03 electron. In our tests an imbalance of under 0.2 electron followed the gradient poorly.", "The remaining notes are on the crystal's structure and ground state.", "The crystal lies 25 meV per atom above another structure of this formula, a measured one (COD 8104474) in space group C2/c."]}, "run_times": {"this_property": ["r²SCAN single point with electric field gradients (8 atoms, 192 k-points): 6 s on 4 vCPUs (AMD EPYC).", "r²SCAN single point (8 atoms, 192 k-points): 7 s on 4 vCPUs (AMD EPYC).", "Together these used 52 vCPU-seconds."]}}